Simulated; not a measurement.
{"formula": "Li2PaNpO6", "space_group": "R-3", "property": "effective masses", "method": {"name": "r²SCAN without spin–orbit coupling or phonons, as the bare bands' conductivity masses, averaged over each edge's carriers at 300 K", "program": "The DFT code and BoltzTraP2 26.3.1"}, "notes": ["A carrier's mass is the harmonic mean over directions.", "The distance to the next band is the least at one k-point, among the states within 0.1 eV of the edge.", "A density-of-states mass is that of one band with both spins which would hold as many carriers.", "The moments are held in their order, which a real crystal may have lost at 300 K. Another order, even of nearly the same energy, can halve or double a heavy mass.", "In reality an actinide's 5f bands are much changed by spin–orbit coupling and by correlation, which are left out, so the figures for any edge that is made of them are only a rough guide.", "Coordinates of k are in the reciprocal axes of the conventional cell.", "The remaining notes are on the crystal's structure and ground state.", "Few compounds of Pa have been made, so a missing competing phase is likelier than usual.", "A partly filled 5f shell has several states in r²SCAN, and a calculation can end in one that is up to 0.1 eV per atom above the lowest, with another gap and another ranking of the magnetic orders.", "The ground state's moments on neptunium are the spins alone, without the orbital moments that spin–orbit coupling brings. The real moments on neptunium, and their order, may be quite different, or they may vanish.", "r²SCAN puts the filled 5f levels of neptunium too high and the empty ones too low, so the real gap may be much wider than r²SCAN's, as it was by 1.5 to 2 eV in our tests of three dioxides.", "The ground state's two gaps alone don't show whether spin–orbit coupling has inverted the bands.", "With spin–orbit coupling a gap in r²SCAN is usually too narrow, unless the bands are inverted, so it needn't be nearer the real one than the gap without.", "r²SCAN can choose the wrong magnetic order, or give one to a crystal that really has none."], "caution": "Some of these results are doubtful; see the notes after them.", "structure": {"cell": {"a": 5.399, "c": 15.35}, "sites": [["Li", "6c", 0, 0, 0.225], ["Pa", "3a", 0, 0, 0], ["Np", "3b", 0, 0, 0.5], ["O", "18f", 0.0032, 0.3555, 0.7534]], "relaxed_in": "r²SCAN", "starting_structure": "a calculated one from the Alexandria database"}, "values": {"electron_mass_mₑ": 13, "electron_masses_by_direction_mₑ": {"in the ab plane": 13, "along c": 15}, "electron_density_of_states_mass_mₑ": 14, "effective_density_of_conduction_states_at_300_K_per_cm3": 1.3e+21, "conduction_bottom_at": "zone-boundary point k = (0, 0.5, 1)", "distance_to_the_next_conduction_band_of_its_spin_eV": 0.0, "distance_to_the_conduction_bottom_of_the_other_spin_eV": 0.48, "hole_mass_mₑ": 5.0, "hole_masses_by_direction_mₑ": {"in the ab plane": 5.7, "along c": 4.0}, "hole_density_of_states_mass_mₑ": 2.5, "effective_density_of_valence_states_at_300_K_per_cm3": 9.9e+19, "valence_top_at": "Γ", "distance_to_the_next_valence_band_of_its_spin_eV": 0.58, "distance_to_the_valence_top_of_the_other_spin_eV": 1.84}, "ground_state": {"method": "r²SCAN", "program": "dft", "energy_above_hull_meV_per_atom": 68, "magnetic_order": "ferromagnetic", "kind_of_order_is_decided_in_this_method": false}, "notes_on_the_results": {"notes": ["Spin–orbit coupling, which is left out, takes much of r²SCAN's gap, so the real masses may be far from these, and even several times lighter.", "The gap of these bands, 1.00 eV, is well under HSE06's, 2.92, so their edges may be other states than the real ones, or have other shapes.", "The remaining notes are on the crystal's structure and ground state.", "The magnetic order is undecided, since the lowest states are too close to rank with confidence.", "The gap depends on the order: in r²SCAN and on the same k-points, another state, with opposed spins and no net moment, has a gap that is 0.12 eV wider."], "on_the_method": {"known_error": "We have no test on magnets or on bands as narrow as its electrons' and holes', whose masses depend strongly on the functional, and whose real carriers often hop as small polarons."}}, "run_times": {"this_property": ["r²SCAN single point with band energies, 5 runs (10 atoms, 400 k-points, spin-polarised): from 15 s (bands at 320 k-points) to 44 s (bands at 312 k-points) on 16 vCPUs, summing to 2.9 min.", "BoltzTraP2, band interpolation and Boltzmann transport (10 atoms, 6 bands, 364 irreducible k-points): 13 s on 4 vCPUs (Intel Xeon).", "Together these used 47 vCPU-minutes."]}}